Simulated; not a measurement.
{"formula": "CoGa5", "space_group": "I4/mcm", "property": "electric field gradients and quadrupole couplings", "method": {"name": "r²SCAN", "program": "dft", "known_error": "In our tests on 74 crystals, 83 quadrupole couplings of various elements lay typically 10% from the measured ones, and within 25% four times in five, though small ones can be far off."}, "notes": ["The gradients are for atoms at rest. Vzz is the tensor's principal value of largest size. A coupling is the size of eQVzz/h, for the isotope's tabulated quadrupole moment Q (Stone, IAEA, INDC(NDS)-0833, 2021). A site's number counts its element's sites in the structure's order.", "The remaining notes are on the crystal's structure and ground state.", "r²SCAN puts the magnetic metals Cr, Fe and Co too low in energy beside many of their compounds, so one that has been made can seem unstable, most of all where that element is among its competing phases."], "caution": "Some of these results are doubtful; see the notes after them.", "values": {"sites": {"Co": {"Vzz_1e21_V_per_m2": -0.81, "asymmetry": 0.0, "isotope": "59Co", "quadrupole_coupling_size_MHz": 8.22, "highest_NQR_line_MHz": 1.76}, "Ga1": {"Vzz_1e21_V_per_m2": -15.7, "asymmetry": 0.0, "Vzz_axis": "along c (towards a neighbouring Co)", "isotope": "69Ga", "quadrupole_coupling_size_MHz": 65.1, "highest_NQR_line_MHz": 32.5}, "Ga2": {"Vzz_1e21_V_per_m2": 5.13, "asymmetry": 0.22, "Vzz_axis": "at 67° to its shortest bond (to Ga)", "isotope": "69Ga", "quadrupole_coupling_size_MHz": 21.2, "highest_NQR_line_MHz": 10.7}}}, "structure": {"cell": {"a": 6.363, "c": 9.232}, "sites": [["Co", "4a", 0, 0, 0.25], ["Ga", "4c", 0, 0, 0], ["Ga", "16l", 0.1544, 0.6544, 0.145]], "relaxed_in": "r²SCAN", "starting_structure": "a guess, made by putting other elements into another crystal's structure, and relaxing or resizing it with learned potentials"}, "ground_state": {"method": "r²SCAN", "program": "dft", "energy_above_hull_meV_per_atom": 17, "magnetic_order": "none"}, "notes_on_the_results": {"notes": ["By Löwdin's projections, Ga1's p orbital along the axis of Vzz holds 0.86 electrons, and the two across it 0.60 each on average; Ga2's p orbital along the axis of Vzz holds 0.59 electrons, and the two across it 0.72 each on average. These counts move charge from anions to cations, so they compare only between sites with like neighbours, and to about 0.03 electron. In our tests such counts followed large changes of a gradient, but not always those of about 10%.", "At Co, a coarser mesh of k-points may change the gradient by up to a quarter, or by 0.04 × 10²¹ V/m² where it is small."]}, "run_times": {"this_property": ["r²SCAN single point with electric field gradients (12 atoms, 10×10×10 k-mesh): 11 s on 16 vCPUs (AMD EPYC).", "r²SCAN single point with electric field gradients (12 atoms, 8×8×8 k-mesh): 26 s on 4 vCPUs (Intel Xeon).", "r²SCAN single point (12 atoms, 8×8×8 k-mesh): 23 s on 4 vCPUs (AMD EPYC).", "Together these used 6.2 vCPU-minutes."]}}